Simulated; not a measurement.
{"formula": "Y3RhGa3Sn2", "space_group": "P-62m", "property": "relaxed structure and formation energy", "method": {"name": "r²SCAN", "program": "dft", "known_error": "On alloys and other crystals with few anions or none in our tests, it missed measured formation enthalpies by 0.05 eV per atom and volumes by 1.5% on average. Its competing phases and elements may have used any of our builds. Put on one zero, their energies agreed within 0.13 meV per atom in nine of ten, but about one magnetic run in fifty ended in another state."}, "notes": ["A learned potential took the relaxation's first steps, and DFT finished it. No distortion of lower symmetry was looked for, except any that an order of spins or orbitals brings, so the crystal may be unstable against one.", "The values with spin–orbit coupling rest on a further run, with no atom moved. All the others leave it out.", "The hull is built from a list of measured and predicted phases of these elements, in the same method. Most of those were relaxed by a learned potential and then loosely by DFT, which in a few left the potential's cell as it was.", "In our tests the cohesive energies of 22 transition metals missed by 0.4 eV per atom on average, and a compound carries its elements' errors in proportion.", "The states at the Fermi level are averaged over about 0.1 eV.", "Our list of phases has no other structure of this formula, so none was compared.", "r²SCAN puts grey tin, the reference for Sn, about 0.1 eV per atom too far below white tin, the metal (against the real difference in Mehl et al., arXiv:2010.07168). So a metal's formation energy can be about 0.1 eV too high for each Sn atom, as our fit to measured intermetallics also finds, with a wide scatter. That changes its energy above the hull only where elemental Sn is a competing phase."], "structure": {"cell": {"a": 7.241, "c": 4.32}, "sites": [["Y", "3f", 0.3893, 0, 0], ["Rh", "1a", 0, 0, 0], ["Ga", "3g", 0.7795, 0, 0.5], ["Sn", "2d", "1/3", "2/3", 0.5]], "relaxed_in": "r²SCAN", "before_relaxation": {"source": "a calculated one from the Alexandria database", "space_group": "P-62m", "cell": {"a": 7.274, "c": 4.336}, "sites": [["Y", "3f", 0.3917, 0, 0], ["Rh", "1a", 0, 0, 0], ["Ga", "3g", 0.7773, 0, 0.5], ["Sn", "2d", "1/3", "2/3", 0.5]]}}, "values": {"formation_energy_eV_per_atom": -0.782, "energy_above_hull_meV_per_atom": 44, "cohesive_energy_eV_per_atom": 4.43, "band_gap_eV": 0.0, "states_at_fermi_level_per_eV_per_atom": 0.33, "unenhanced_sommerfeld_coefficient_mJ_per_K2_per_mol_of_atoms": 0.79, "density_g_per_cm3": 6.91, "volume_Å3_per_atom": 21.79, "magnetic_order": "none", "formation_energy_with_spin_orbit_eV_per_atom": -0.783, "band_gap_with_spin_orbit_eV": 0.0, "states_at_fermi_level_with_spin_orbit_per_eV_per_atom": 0.34, "dimensions_of_bonding": 3, "is_polar": false, "nearest_neighbours_Å": {"Rh–Ga": 2.69, "Y–Rh": 2.82, "Ga–Sn": 2.91}, "neighbours": {"Y": "1 Rh at 2.82 Å, 4 Sn at 3.11 Å and 6 Ga (4 at 3.27 and 2 at 3.56 Å)", "Rh": "6 Ga at 2.69 Å and 3 Y at 2.82 Å", "Ga": "2 Rh at 2.69 Å, 2 Ga at 2.77 Å, 2 Sn at 2.91 Å and 6 Y (4 at 3.27 and 2 at 3.56 Å)", "Sn": "3 Ga at 2.91 Å and 6 Y at 3.11 Å"}, "shortest_distances_of_other_pairs_Å": {"Y–Y": 3.88}, "lowest_mixture_of_other_formulas": [{"formula": "YSn", "space_group": "Cmcm", "share_of_atoms": 0.444, "formation_energy_eV_per_atom": -0.853, "structure_is_by_analogy": true}, {"formula": "Y2Rh3Ga9", "space_group": "Cmcm", "share_of_atoms": 0.259, "formation_energy_eV_per_atom": -0.766, "structure_is_from": "the Materials Project"}, {"formula": "Y2Rh3Ga5", "space_group": "Ibam", "share_of_atoms": 0.185, "formation_energy_eV_per_atom": -0.876, "structure_is_from": "OQMD"}, {"formula": "YGa2", "space_group": "P6/mmm", "share_of_atoms": 0.111, "formation_energy_eV_per_atom": -0.773, "structure_is_from": "the Materials Project"}], "energy_above_that_mixture_meV_per_atom": 44}, "notes_on_the_results": {"notes": ["The formation energy is relative to hcp Y (ferromagnetic in r²SCAN, unlike the real metal; the moments lower that metal by about 40 meV per Y atom), fcc Rh, α-Ga and grey Sn.", "No lower state came from starting with parallel or opposed spins."]}, "run_times": {"relaxation_and_ground_state": ["The learned potential PET-MAD, first guess at the structure, which DFT may not use (9 atoms): 12 s on 4 vCPUs (AMD EPYC).", "r²SCAN single point, 8 runs: from 10 s (9 atoms, 200 k-points, light settings) to 36 s (18 atoms, 100 k-points, spin-polarised, light settings) on 4 vCPUs (AMD EPYC), summing to 2.5 min.", "r²SCAN single point, 2 runs (18 atoms, 144 k-points, spin-polarised, light settings): 26 to 32 s each on 16 vCPUs (AMD EPYC).", "r²SCAN relaxation (9 atoms, 243 k-points, 6 steps): 25 s on 4 vCPUs (AMD EPYC).", "r²SCAN single point with band energies (9 atoms, 324 k-points, bands at 116 k-points): 13 s on 16 vCPUs (AMD EPYC).", "r²SCAN single point with density of states (9 atoms, 112 k-points, 896-point k-mesh for the density of states): 17 s on 4 vCPUs (AMD EPYC).", "r²SCAN+SOC single point with density of states (9 atoms, 112 k-points, 896-point k-mesh for the density of states): 24 s on 16 vCPUs (AMD EPYC).", "Together these used 39 vCPU-minutes."]}}